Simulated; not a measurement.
{"formula": "Li2Be2O3", "space_group": "C2/c", "property": "spin–orbit splittings at the band edges", "method": {"name": "r²SCAN with spin–orbit coupling", "program": "dft", "known_error": "In our tests on 11 semiconductors with no atom heavier than tellurium, r²SCAN's split-off energies were typically 5% under the measured ones (in Carrier and Wei, arXiv:cond-mat/0403409), while its gaps are usually too narrow, and its spin splittings have had only one test against measurement (Sakano et al., arXiv:1205.3005)."}, "notes": ["The bands, and so the gap, were made self-consistent with spin–orbit coupling, with no atom moved.", "The crystal has an inversion, which with time reversal keeps every level twofold, so no band's spins are split.", "The remaining notes are on the crystal's structure and ground state.", "The gap in r²SCAN is typically 20 to 30% too narrow, by our tests."], "values": {"r²SCAN_gap_without_the_coupling_eV": 7.46, "r²SCAN_gap_with_the_coupling_eV": 7.46, "valence_top_at": "Γ", "conduction_bottom_at": "Γ", "valence_spin_splitting_meV": 0, "valence_spin_splitting_coefficient_α_eV_Å": 0, "conduction_spin_splitting_meV": 0, "conduction_spin_splitting_coefficient_α_eV_Å": 0}, "structure": {"cell": {"a": 10.525, "b": 9.002, "c": 4.77, "beta": 116.23}, "sites": [["Li", "4e", 0, 0.0758, 0.25], ["Li", "4e", 0, 0.7832, 0.25], ["Li", "8f", 0.0876, 0.4126, 0.6199], ["Be", "8f", 0.1809, 0.2366, 0.2586], ["Be", "8f", 0.209, 0.0752, 0.7959], ["O", "8f", 0.1227, 0.3851, 0.0564], ["O", "8f", 0.1459, 0.2173, 0.5574], ["O", "8f", 0.149, 0.0771, 0.0678]], "relaxed_in": "r²SCAN", "starting_structure": "a calculated one from the Alexandria database"}, "ground_state": {"method": "r²SCAN", "program": "dft", "energy_above_hull_meV_per_atom": 9, "magnetic_order": "none"}, "notes_on_the_results": {"notes": ["Without the coupling, neither edge is a threefold level that lies clear of the other bands, so no split-off energy is given."]}, "run_times": {"this_property": ["r²SCAN+SOC single point with band energies (28 atoms, 45 k-points, with a search for the band edges over many further k-points): 14 s on 16 vCPUs (Intel Xeon)."]}}